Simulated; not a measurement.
{"formula": "Y2RhAu3Al4", "space_group": "P-4m2", "property": "Bader charges", "method": {"name": "r²SCAN, with Bader's analysis of the density", "program": "our DFT code", "known_error": "In our tests on over 100 crystals, our DFT code's and VASP's mean charges of an element differed by 0.01 e in the median, and by about 0.3 e at most, in perchlorates, where our DFT code's match a calculation with all the electrons."}, "notes": ["Sites are numbered by element in the order of the structure's list, and are given only where an element's atoms differ by 0.05 e or more.", "A Bader charge is not an oxidation state: in a salt it's usually smaller, and in an alloy it also counts how the atoms share the space.", "Our own script averages the atoms' charges, and gives any maximum of the density on a bond between two like atoms of a non-metal or metalloid to those atoms.", "Electrons between the atoms, as in an electride, count as an atom's unless the density has a maximum there.", "The values leave out spin–orbit coupling."], "structure": {"cell": {"a": 4.211, "c": 10.647}, "sites": [["Y", "2g", 0, 0.5, 0.2474], ["Rh", "1a", 0, 0, 0], ["Au", "1b", 0.5, 0.5, 0], ["Au", "2g", 0, 0.5, 0.6394], ["Al", "1c", 0.5, 0.5, 0.5], ["Al", "1d", 0, 0, 0.5], ["Al", "2g", 0, 0.5, 0.8727]], "relaxed_in": "r²SCAN", "starting_structure": "a calculated one from the Alexandria database"}, "values": {"mean_charges_e": {"Y": 1.78, "Rh": -1.79, "Au": -2.85, "Al": 1.69}, "charges_of_unlike_sites_e": {"Au1": -2.05, "Au2": -3.25}, "mean_basin_volumes_Å3": {"Y": 16.1, "Rh": 25.5, "Au": 32.9, "Al": 8.1}}, "ground_state": {"method": "r²SCAN", "program": "our DFT code", "energy_above_hull_meV_per_atom": 65, "magnetic_order": "none"}, "run_times": {"this_property": ["Our DFT code, r²SCAN single point with Bader charges (10 atoms, 576 k-points): 48 s on 4 vCPUs (AMD EPYC)."]}}